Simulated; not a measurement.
{"formula": "Ca2MnIr4P3", "space_group": "P-4m2", "property": "magnetocrystalline anisotropy and orbital moments", "method": {"name": "r²SCAN with spin–orbit coupling, in the projected form, by second variation, summed by tetrahedra", "program": "dft", "known_error": "On 20 ferromagnetic metals in our tests, given their measured structures and orders, it had the measured easy direction for 16 and the anisotropy constant within a factor of two for 10, but another order can reverse its sign. r²SCAN has no unique form for spins that can tilt. On 60 random magnets with small cells, in the DFT code but with smearing, older PAW data and coarser k-meshes, the spin–orbit part in its multicollinear form, which we trust less, differed from the projected form's by a median of 21%, and had the other sign for 6. In the projected form, second variation came within 10% of self-consistent runs for 56 of the 58 of those that had both."}, "notes": ["In the calculated order, spins are opposed in all of the Mn–Mn pairs at 4.06 Å and in none at 5.74 Å. The real crystal's pattern can be another.", "With so heavy an element, second variation can be a third off a self-consistent result.", "The anisotropy is for 0 K, and includes the dipolar energy. We haven't tested the orbital moments against measurements.", "The remaining notes are on the crystal's structure and ground state.", "r²SCAN can give a metal moments that are too large, or that the real one lacks, and can choose the wrong order."], "structure": {"cell": {"a": 4.061, "c": 9.846}, "sites": [["Ca", "2g", 0, 0.5, 0.2485], ["Mn", "1a", 0, 0, 0], ["Ir", "1c", 0.5, 0.5, 0.5], ["Ir", "1d", 0, 0, 0.5], ["Ir", "2g", 0, 0.5, 0.8651], ["P", "1b", 0.5, 0.5, 0], ["P", "2g", 0, 0.5, 0.6348]], "relaxed_in": "r²SCAN", "starting_structure": "a calculated one from the Alexandria database"}, "values": {"anisotropy_constant_MJ_per_m3": 6.79, "anisotropy_energy_meV_per_magnetic_atom": 6.9, "easy_axis": "c", "direction_is_clear_of_the_k_point_error": true, "orbital_moments_μB": {"spins along c": {"Mn": 0.052}, "spins along a": {"Mn": 0.028}}}, "ground_state": {"method": "r²SCAN", "program": "dft", "energy_above_hull_meV_per_atom": 64, "magnetic_order": "antiferromagnetic"}, "notes_on_the_results": {"notes": ["Spin–orbit coupling is added to the collinear state by second variation. In r²SCAN the spin moments within atomic spheres are Mn ±3.35 μB.", "The easy axis is c. Spins at right angles to it, along a, cost 6.88 meV per magnetic atom more, so K = 6.79 MJ/m³, to within about 0.16 from the k-points and how they are summed.", "In meV per magnetic atom, the energy along a less that along c is made of +6.56 from spin–orbit coupling in second variation with smearing, +0.32 from removing the smearing and +0.01 from the dipolar fields between the atoms (without a sample's shape). Half the change in each element's spin–orbit energy is Ca +0.01, Mn +0.44, Ir +6.96, P −0.07. That splits what two elements cause together equally between them, and would add up to the first part if second order were exact.", "Orbital moments are means over a site's atoms, projected on orthogonalised (Löwdin) atomic orbitals, in second variation, and positive where parallel to the atom's spin.", "The dipolar part is summed over the spin density of the run without spin–orbit coupling. It leaves out each atom's field on itself, taking an atom to be all the points that lie nearest to it. With touching spheres as the atoms, it would be +0.00 meV per magnetic atom, in place of +0.01.", "In its projected form, r²SCAN sees the spin density only along the direction that is being tested, so a tilt of the spins away from that direction has no exchange field.", "The finest k-mesh has 1,176 points. The directions' energies are summed on it by tetrahedra, which have no smearing but converge more slowly with the k-mesh. The density, the spin and orbital moments and the elements' shares have a Gaussian smearing of 0.1 eV. The PAW data and the cutoff, of 627 eV, are the defaults of the DFT code."]}, "run_times": {"this_property": ["r²SCAN single point (20 atoms, 147 k-points, spin-polarised): 1.7 min on 8 vCPUs (Intel Xeon).", "NumPy and SciPy, dipolar sum over the spin density: 24 s on 8 vCPUs (Intel Xeon).", "r²SCAN single point with force-theorem magnetic anisotropy, continued from the converged state (20 atoms, 147 k-points, 1,176-point k-mesh for the non-self-consistent bands, spin-polarised): 16 min on 8 vCPUs (Intel Xeon).", "Together these used 2.4 vCPU-hours."]}}